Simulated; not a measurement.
{"formula": "LiEuPS4", "space_group": "I4_1/acd", "property": "Bader charges", "method": {"name": "r²SCAN, with Bader's analysis of the density", "program": "our DFT code", "known_error": "In our tests on over 100 crystals, our DFT code's and VASP's mean charges of an element differed by 0.01 e in the median, and by about 0.3 e at most, in perchlorates, where our DFT code's match a calculation with all the electrons."}, "notes": ["A Bader charge is not an oxidation state: in a salt it's usually smaller, and in an alloy it also counts how the atoms share the space.", "Our own script averages the atoms' charges, and gives any maximum of the density on a bond between two like atoms of a non-metal or metalloid to those atoms.", "The remaining notes are on the crystal's structure and ground state.", "r²SCAN can make the volume of a compound of divalent Eu 5% too small.", "r²SCAN puts europium's filled 4f states too high, so the real gap may be much wider than r²SCAN's.", "r²SCAN can choose the wrong magnetic order, or give one to a crystal that really has none."], "caution": "The crystal's structure or ground state is in some doubt; see the notes after the results.", "values": {"mean_charges_e": {"Li": 0.88, "Eu": 1.56, "P": 1.51, "S": -0.99}, "mean_basin_volumes_Å3": {"Li": 3.6, "Eu": 21.0, "P": 10.4, "S": 31.9}}, "structure": {"origin_choice": 2, "cell": {"a": 11.451, "c": 19.928}, "sites": [["Li", "16e", 0.2168, 0, 0.25], ["Eu", "8a", 0, 0.25, 0.375], ["Eu", "8b", 0, 0.25, 0.125], ["P", "16e", 0.4658, 0, 0.25], ["S", "32g", 0.0669, 0.0027, 0.3347], ["S", "32g", 0.101, 0.1162, 0.5025]], "relaxed_in": "r²SCAN", "starting_structure": "a measured one from the Crystallography Open Database"}, "ground_state": {"method": "r²SCAN", "program": "our DFT code", "energy_above_hull_meV_per_atom": 0, "magnetic_order": "ferromagnetic", "kind_of_order_is_decided_in_this_method": false}, "notes_on_the_results": {"notes": ["The remaining notes are on the crystal's structure and ground state.", "The magnetic order is undecided, since the lowest states are too close to rank with confidence."]}, "run_times": {"this_property": ["Our DFT code, r²SCAN single point with Bader charges (56 atoms, 32 k-points, spin-polarised): 1.8 min on 16 vCPUs (AMD EPYC)."]}}